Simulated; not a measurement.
{"formula": "Cs3Sb2Br9", "space_group": "P-3m1", "property": "relaxed structure and ground state", "method": {"name": "HSEsol", "program": "dft", "in_general": "The crystal is relaxed with density functional theory in a plane-wave PAW code, using HSEsol, a hybrid of PBEsol with a quarter of exact exchange at short range, with spin. DFT starts from a learned potential's guess (PET-MAD or PET-OMat) where that lies near the starting structure, and from the starting structure too where the guess goes far. A few collinear magnetic orders are tried wherever a moment survives, and the relaxation keeps the starting symmetry unless such an order lowers it. All this is at 0 K, for perfectly ordered crystals, without zero-point energy, spin–orbit coupling, a Hubbard U or long-range dispersion forces. Here r²SCAN relaxes each crystal first and searches its magnetic orders. HSEsol then relaxes it again on a coarser k-mesh, and its energy is corrected to the usual mesh by the change that r²SCAN shows between the two. In HSE06, where we tested it, that leaves an error of about 2 meV per atom in an insulator, and up to 20 in a metal. Where both functionals give a crystal no moments and a gap of over 0.15 eV, and r²SCAN shows that the coarser mesh displaces its structure, that is corrected in the same way.", "caveats": ["HSEsol keeps HSE06's screening length, which HSE06's authors chose partly by its agreement with 13 solids' measured band gaps, and this crystal may have been among them."]}, "values": {"volume_Å3_per_atom": 37.12, "density_g_per_cm3": 4.35, "formation_energy_eV_per_atom": -1.285, "band_gap_eV": 2.36, "least_direct_gap_eV": 2.36, "magnetic_order": "none"}, "structure": {"cell": {"a": 7.885, "c": 9.65}, "sites": [["Cs", "1a", 0, 0, 0], ["Cs", "2d", "1/3", "2/3", 0.3294], ["Sb", "2d", "1/3", "2/3", 0.8115], ["Br", "3e", 0.5, 0, 0], ["Br", "6i", 0.1715, 0.8285, 0.6617]], "relaxed_in": "HSEsol", "starting_structure": "a measured one from the Crystallography Open Database", "before_relaxation": {"space_group": "P-3m1", "cell": {"a": 7.93, "c": 9.716}, "sites": [["Cs", "1a", 0, 0, 0], ["Cs", "2d", "1/3", "2/3", 0.315], ["Sb", "2d", "1/3", "2/3", 0.82], ["Br", "3e", 0.5, 0, 0], ["Br", "6i", 0.163, 0.837, 0.655]]}}, "measured": ["Measured at an unlisted temperature: a = 7.930 Å and c = 9.716 Å (Izvestiya Akademii Nauk SSSR, Neorganicheskie Materialy 29, 410, 1993; COD 1537138). The relaxed volume is 1.8% smaller. In the measured cell, the relaxed fractional coordinates put every atom within 0.14 Å of its measured place."], "notes_on_the_results": {"notes": ["Relaxed Cs₃Sb₂Br₉: space group P-3m1, 14 atoms in the primitive cell, 37.12 Å³ per atom, 4.35 g/cm³", "Neighbours: Cs1 has 12 Br (6 at 3.94 and 6 at 4.02 Å) [CsBr₁₂ cuboctahedron]. Cs2 has 12 Br (3 at 3.89, 3 at 3.91 and 6 at 3.94 Å) [CsBr₁₂ cuboctahedron]. Sb has 6 Br (3 at 2.64 and 3 at 2.91 Å). Br1 has 2 Sb at 2.91 Å (180° apart) and 4 Cs (2 at 3.91 and 2 at 3.94 Å). Br2 has 1 Sb at 2.64 Å and 4 Cs (1 at 3.89, 2 at 3.94 and 1 at 4.02 Å).", "DFT ends in this structure both from the starting structure and from a learned potential's guess.", "Formation energy: −1.285 eV per atom, from bcc Cs (space group Im-3m), rhombohedral Sb (space group R-3m) and solid Br₂ (space group Cmce).", "Magnetism: no moments.", "r²SCAN had relaxed the crystal to 38.59 Å³ per atom.", "Band gap (HSEsol): 2.36 eV, direct, at Γ. The conduction bands are as low at a point near k = (0.01, 0.24, 0.39), to within 0.01 eV. On this structure r²SCAN's gap is 2.06 eV, and its least direct gap is 2.07 eV. Here k is in the reciprocal axes of the conventional cell."]}, "run_times": {"this_calculation": ["r²SCAN single point, 4 runs (14 atoms): from 6 s (18 k-points) to 22 s (18 k-points, spin-polarised) on 4 vCPUs, summing to 50 s.", "r²SCAN relaxation, 3 runs (14 atoms): from 14 s (18 k-points, 5 steps) to 22 s (100 k-points, 2 steps) on 4 vCPUs, summing to 53 s.", "HSEsol relaxation (14 atoms, 18 k-points, 6 steps): 3.2 min on 16 vCPUs (AMD EPYC).", "r²SCAN single point with band energies, 3 runs (14 atoms, 18 k-points): from 13 s (bands at 21 k-points) to 44 s (bands at 44 k-points) on 4 vCPUs, summing to 76 s.", "HSEsol single point with band energies (14 atoms, 18 k-points, bands at 1 k-point): 66 s on 16 vCPUs (AMD EPYC).", "Together these used 80 vCPU-minutes."]}}